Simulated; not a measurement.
{"formula": "KMnHP3O10", "space_group": "C2/c", "property": "band gap", "method": {"name": "HSE06, without phonons or spin–orbit coupling", "program": "dft", "known_error": "In our tests on 44 magnetic insulators of 3d metals, HSE06 missed the measured gap, mostly an edge of absorption, by 0.7 eV on average, and was usually too wide."}, "notes": ["Whether the gap is direct is judged in the zone of the magnetic cell, which is twice as large as the crystal's primitive cell and folds its bands.", "Excitations within a partly filled d shell can absorb light far below this gap.", "The remaining notes are on the crystal's structure and ground state.", "r²SCAN+U can choose the wrong magnetic order, or give one to a crystal that really has none."], "values": {"band_gap_eV": 2.63, "gap_type": "direct", "least_direct_gap_eV": 2.63, "sizes_of_the_largest_moments_within_atomic_spheres_μB": {"Mn": 3.35}}, "structure": {"cell": {"a": 12.197, "b": 8.177, "c": 9.253, "beta": 109.55}, "sites": [["K", "4e", 0, 0.0503, 0.25], ["Mn", "4c", 0.25, 0.25, 0], ["H", "4d", 0.25, 0.25, 0.5], ["P", "4e", 0, 0.6289, 0.25], ["P", "8f", 0.2078, 0.431, 0.294], ["O", "8f", 0.0654, 0.278, 0.8911], ["O", "8f", 0.0842, 0.4908, 0.6999], ["O", "8f", 0.18, 0.2859, 0.3788], ["O", "8f", 0.2161, 0.0599, 0.1], ["O", "8f", 0.2367, 0.1127, 0.8242]], "relaxed_in": "r²SCAN+U (U = 1.7 eV on Mn)", "starting_structure": "a calculated one from the Materials Project"}, "ground_state": {"method": "r²SCAN+U", "program": "dft", "energy_above_hull_meV_per_atom": 0, "band_gap_eV": 1.0, "magnetic_order": "antiferromagnetic"}, "run_times": {"this_property": ["HSE06 single point with band energies (64 atoms, 12 k-points, bands at 6 k-points, spin-polarised): 1.9 min on 32 vCPUs (AMD EPYC)."]}}